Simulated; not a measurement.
{"formula": "MgIr6Si4", "space_group": "P-6m2", "property": "Mössbauer parameters", "of": {"nucleus": "193Ir"}, "method": {"name": "r²SCAN", "program": "dft", "known_error": "These runs use's own PAW data, which differ from the ground state's."}, "notes": ["Spin–orbit coupling is left out, which can move the gradients at and beside Ir. In our tests it moved some heavy elements' by next to nothing, and Bi's in Bi₂Se₃ by over half."], "values": {"sites": {"Ir1": {"isomer_shift_mm_per_s": -0.53, "quadrupole_splitting_mm_per_s": 2.26, "Vzz_1e21_V_per_m2": 14.6, "asymmetry": 0.12, "Vzz_axis": "at right angles to c"}, "Ir2": {"isomer_shift_mm_per_s": -0.49, "quadrupole_splitting_mm_per_s": -2.42, "Vzz_1e21_V_per_m2": -15.7, "asymmetry": 0.06, "Vzz_axis": "at right angles to c"}}, "mean_isomer_shift_mm_per_s": -0.51}, "structure": {"cell": {"a": 7.015, "c": 3.705}, "sites": [["Mg", "1a", 0, 0, 0], ["Ir", "3j", 0.5339, 0.4661, 0], ["Ir", "3k", 0.1942, 0.8058, 0.5], ["Si", "1c", "1/3", "2/3", 0], ["Si", "3k", 0.806, 0.194, 0.5]], "relaxed_in": "r²SCAN", "starting_structure": "a calculated one from the Alexandria database"}, "ground_state": {"method": "r²SCAN", "program": "dft", "energy_above_hull_meV_per_atom": 9, "magnetic_order": "none"}, "notes_on_the_results": {"notes": ["The parameters are for atoms at rest. Velocities are for the γ ray of 73 keV. The splitting has the sign of eQVzz, for the ground level's tabulated quadrupole moment Q of +751 mb (Stone, IAEA, INDC(NDS)-0833, 2021). A site's number counts its element's sites in the structure's order.", "By Löwdin's projections in the DFT code, Ir1's d orbitals hold 8.09 electrons, and dxy + dx²−y² − (dxz + dyz)/2 − dz² is +0.04, with z along the axis of Vzz; Ir2's d orbitals hold 8.21 electrons, and dxy + dx²−y² − (dxz + dyz)/2 − dz² is +0.11, with z along the axis of Vzz. These counts move charge from anions to cations, so they compare only between sites with like neighbours, and to about 0.03 electron. A positive imbalance makes Vzz more positive, but uneven p orbitals, which aren't counted, often outweigh it.", "The isomer shift is against Ir metal, from the density at the nucleus by a straight line that is fitted to the measured shifts of 7 sites. So few sites make the known error itself unsure, and five of them are complex ions, which we calculated in salts of our own choice."]}, "run_times": {"this_property": ["r²SCAN single point with electric field gradients (11 atoms, 1,377 k-points): 1.7 min on 4 vCPUs (Intel Xeon).", "r²SCAN single point with electric field gradients on a coarser k-mesh as a check (11 atoms, 637 k-points): 37 s on 4 vCPUs (Intel Xeon).", "r²SCAN single point (11 atoms, 637 k-points): 29 s on 4 vCPUs (AMD EPYC).", "Together these used 11 vCPU-minutes."]}}